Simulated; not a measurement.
{"formula": "Tb2Se3", "space_group": "Pnma", "property": "Bader charges", "method": {"name": "r²SCAN, with Bader's analysis of the density", "program": "our DFT code", "known_error": "In our tests on ten compounds of lanthanides with 4f in the core, our DFT code's charge on the lanthanide was 0.03 to 0.08 e higher than VASP's, and no other element's differed by more."}, "notes": ["A Bader charge is not an oxidation state: in a salt it's usually smaller, and in an alloy it also counts how the atoms share the space.", "Our own script averages the atoms' charges, and gives any maximum of the density on a bond between two like atoms of a non-metal or metalloid to those atoms.", "The remaining notes are on the crystal's structure and ground state.", "A real form can lie above another if it is made at high pressure or temperature. DFT can also misrank two forms, as r²SCAN puts rutile above anatase, and hcp Co above bcc.", "Tb is calculated as trivalent, with its 4f electrons held in the core, so their moment and levels are left out. Its PAW file is pslibrary's, regenerated with an added f projector that was set by agreement with VASP."], "values": {"mean_charges_e": {"Tb": 1.87, "Se": -1.25}, "mean_basin_volumes_Å3": {"Tb": 16.8, "Se": 30.0}}, "structure": {"cell": {"a": 11.151, "b": 4.032, "c": 11.003}, "sites": [["Tb", "4c", 0.0126, 0.25, 0.1871], ["Tb", "4c", 0.1931, 0.25, 0.5023], ["Se", "4c", 0.1188, 0.25, 0.944], ["Se", "4c", 0.2738, 0.25, 0.1953], ["Se", "4c", 0.4547, 0.25, 0.8739]], "relaxed_in": "r²SCAN", "starting_structure": "a calculated one from the Materials Project"}, "ground_state": {"method": "r²SCAN", "program": "our DFT code", "energy_above_hull_meV_per_atom": 13, "magnetic_order_without_4f_moments": "none"}, "notes_on_the_results": {"notes": ["The remaining notes are on the crystal's structure and ground state.", "The crystal lies 13 meV per atom above another structure of this formula, one built by analogy with a form of Y₂Se₃, in space group Fddd.", "At its size, the gap in r²SCAN is typically 20 to 40% too narrow, by our tests, and can be under half the real one."]}, "run_times": {"this_property": ["Our DFT code, r²SCAN single point with Bader charges (20 atoms, 90 k-points): 61 s on 4 vCPUs (AMD EPYC)."]}}